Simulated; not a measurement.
{"material": "amorphous In₁₄Ga₈Te₇₃Se₅", "family": "selector and phase-change alloys", "design": {"base": "Te", "second": "Se", "second_percent": 5, "third": "In", "third_percent": 14, "fourth": "Ga", "fourth_percent": 8}, "nominal_atomic_percent": {"Ga": 8.0, "In": 14.0, "Se": 5.0, "Te": 73.0}, "method": "One cell of this glass. A learned potential (a NEP) made a melt of about 100 atoms at 1400 K. The DFT code then cooled it on r²SCAN+rVV10's own forces, from 1200 to 300 K at 14 K/ps under 0.3 GPa, at Γ, with large-core PAW datasets, a cutoff of 300 eV, a smearing of 0.15 eV, steps of 10 fs and a loose convergence of the electrons. It then relaxed the atoms and the volume at 0 K, with its usual datasets. One cell's values scatter about the glass's. The load was chosen to bring six trial glasses near their measured densities when a learned potential cooled them. So fast a quench leaves more disorder than a real glass has, and the composition may really crystallise or unmix. The DFT code calculated the cells in r²SCAN+rVV10 at Γ, without spin. A cell counts as relaxed if no force is over 0.15 eV/Å. A learned potential proposes how the ions follow a strain or a field, and directions in which it slides are pinned. That can leave one cell's modulus a fifth too high. The moduli are Voigt's averages, an upper bound. Neighbours are counted within 0.4 Å of the sum of their covalent radii but not across four-membered rings, and their means are over the atoms. The mean bond length averages each kind of bond's median. The formation energy is from the elements' crystals, in the same build and at the same cutoff but on their own k-meshes, with no correction. The electrons' responses are plain r²SCAN's. ε∞ and the Born charges are by perturbation theory, on a shifted 2×2×2 mesh. The spectrum is the DFT code's, of independent electrons on a 2×2×2 mesh, with the empty bands raised by HSE06's shift. Tauc's line is fitted where α is 100,000 to 400,000 per cm. The index is at 1550 nm, from that spectrum alone. The index leaves out the defects' absorption, below the Tauc gap or under 0.25 eV in r²SCAN. From that cut up to the foot of the range of Tauc's fit, or to 0.2 eV above the cut if that is higher, ε₂ is capped by a curve of Tauc's form, (1 − cut/E)², which is scaled to meet the spectrum there, so that ε₂ falls to zero with no step. That shape is a choice. The cut, and the share of ε₂ that the cap keeps, are the whole glass's. A nearly gapless cell's index can be a fifth from the others'. In plain r²SCAN this cell's gap is 0.80 eV at Γ, but 0.62 eV on the spectrum's mesh, so a gap at Γ overstates its band gap.", "check_against_measurements": "None of these values has been checked against measurements.", "atoms_in_the_cell": {"Ga": 8, "In": 14, "Se": 5, "Te": 73}, "density_g_per_cm3": 5.646, "youngs_modulus_gpa": null, "mean_coordination": 2.94, "mean_bond_length_angstrom": 2.806, "formation_energy_ev_per_atom": -0.143, "static_dielectric_constant": 29.632, "refractive_index": 4.059, "tauc_gap_ev": 0.85, "bulk_modulus_gpa": null, "shear_modulus_gpa": null, "electronic_dielectric_constant": 14.943, "hse06_gap_between_levels_at_gamma_ev": 1.127, "failures": [], "structure_relaxed_by_dft": {"cubic_cell_side_angstrom": 15.172, "positions_angstrom": {"Ga": [[10.505, 0.599, 3.148], [3.851, 3.493, 13.507], [9.712, 11.616, 9.232], [5.261, 5.263, 10.405], [2.489, 13.036, 8.133], [7.426, 8.359, 3.348], [3.329, 7.001, 3.153], [6.699, 12.633, 9.533]], "In": [[10.984, 6.196, 1.761], [8.189, 13.422, 6.031], [12.636, 10.286, 10.636], [10.389, 11.667, 2.993], [2.669, 15.051, 14.311], [0.811, 9.932, 5.611], [2.172, 7.953, 10.013], [6.864, 0.906, 2.976], [4.901, 14.779, 11.05], [3.946, 13.21, 4.018], [9.534, 7.106, 12.927], [12.441, 4.736, 7.834], [11.269, 14.174, 11.781], [3.883, 10.216, 13.551]], "Se": [[4.712, 1.95, 1.901], [6.142, 12.665, 11.884], [5.175, 5.319, 12.789], [6.069, 14.624, 4.982], [13.965, 11.471, 4.851]], "Te": [[13.584, 12.868, 7.706], [6.597, 1.75, 11.154], [12.573, 9.837, 3.484], [4.501, 2.869, 9.426], [2.151, 4.66, 3.98], [3.159, 11.401, 6.172], [11.163, 12.168, 0.325], [6.338, 4.691, 1.729], [12.939, 1.085, 2.456], [0.117, 14.719, 5.137], [2.253, 0.253, 3.582], [0.123, 8.616, 8.123], [11.776, 10.687, 7.852], [11.181, 8.318, 14.943], [4.215, 6.41, 0.736], [2.231, 4.129, 0.301], [7.451, 10.216, 8.874], [12.676, 2.173, 6.555], [14.526, 4.98, 9.721], [1.345, 6.529, 12.399], [13.908, 5.804, 1.968], [4.901, 14.114, 8.285], [6.475, 9.903, 14.498], [0.625, 1.613, 0.008], [8.092, 6.705, 7.762], [13.621, 7.464, 13.587], [9.325, 8.365, 5.213], [12.397, 1.058, 10.14], [10.825, 7.15, 8.301], [9.222, 4.332, 13.347], [3.866, 10.14, 10.71], [13.886, 13.081, 10.503], [2.133, 15.138, 11.445], [8.79, 0.12, 1.127], [10.737, 13.759, 4.885], [10.551, 5.892, 4.569], [7.885, 13.551, 14.173], [10.873, 3.663, 0.265], [7.312, 10.775, 6.05], [2.01, 8.252, 14.521], [5.168, 1.335, 14.528], [7.188, 8.437, 12.198], [6.295, 4.841, 5.923], [13.524, 4.414, 14.737], [1.219, 8.569, 3.178], [14.854, 9.79, 12.343], [12.588, 14.853, 14.248], [6.681, 2.515, 7.423], [5.249, 7.815, 4.703], [4.297, 6.848, 8.619], [7.889, 5.357, 10.223], [2.488, 12.325, 15.154], [13.641, 11.048, 0.935], [8.034, 6.885, 1.272], [0.925, 15.113, 7.757], [13.233, 3.457, 4.018], [10.449, 3.031, 9.829], [4.154, 3.127, 5.16], [9.79, 2.507, 7.063], [4.865, 12.129, 1.58], [8.892, 0.424, 12.614], [1.17, 6.348, 6.194], [10.269, 11.448, 11.819], [1.083, 4.048, 7.828], [8.836, 14.088, 8.741], [14.29, 12.378, 13.544], [1.721, 12.019, 10.473], [13.362, 6.316, 5.411], [11.819, 7.262, 11.008], [14.104, 1.568, 12.715], [7.634, 11.007, 2.869], [8.975, 2.584, 3.899], [2.26, 2.827, 11.503]]}}, "notes_on_the_results": {"why_null": "Values of youngs_modulus_gpa, bulk_modulus_gpa and shear_modulus_gpa that aren't known to be sound are left out."}, "run_times": ["melt and quench on a learned NEP in LAMMPS, and an anneal on PET-MAD-S 1.6, of which only 4 hot melts are used here, 6 runs (100 atoms): 804 to 1,054 s each on 4 vCPUs (AMD EPYC).", "r²SCAN+rVV10 dynamics in the DFT code, for one of a quench's four stages, 16 runs (100 atoms): 197 to 373 s each on one H100.", "r²SCAN+rVV10 relaxation, 4 runs (100 atoms): 135 to 310 s each on 8 vCPUs (AMD EPYC, Intel Xeon).", "r²SCAN optical spectrum and HSE06 levels in the DFT code, 4 runs (100 atoms): 142 to 324 s each on 16 vCPUs (AMD EPYC, Intel Xeon).", "r²SCAN+rVV10 elastic constants in the DFT code, with the ions' moves proposed by the learned potential PET-MAD-S 1.6, 4 runs (100 atoms): 247 to 407 s each on 16 vCPUs (AMD EPYC, Intel Xeon).", "r²SCAN response to a field in the DFT code, 4 runs (100 atoms): 26 to 31 s each on one H100.", "r²SCAN+rVV10 force constants in the DFT code, along moves proposed by the learned potential PET-MAD-S 1.6, 4 runs (100 atoms): 217 to 320 s each on 16 vCPUs (AMD EPYC, Intel Xeon)."]}